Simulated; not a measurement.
{"formula": "NaLi2GdBi2", "space_group": "P-3m1", "property": "Bader charges", "method": {"name": "r²SCAN, with Bader's analysis of the density", "program": "our DFT code", "known_error": "In our tests on over 100 crystals, our DFT code's and VASP's mean charges of an element differed by 0.01 e in the median, and by about 0.3 e at most, in perchlorates, where our DFT code's match a calculation with all the electrons."}, "notes": ["A Bader charge is not an oxidation state: in a salt it's usually smaller, and in an alloy it also counts how the atoms share the space.", "Our own script averages the atoms' charges, and gives any maximum of the density on a bond between two like atoms of a non-metal or metalloid to those atoms.", "The values leave out spin–orbit coupling.", "The remaining notes are on the crystal's structure and ground state.", "Without spin–orbit coupling, the gap in r²SCAN of a compound of Pb, Bi or Po can be far wider than the real one, as it is in PbTe and Bi₂Te₃.", "With spin–orbit coupling a gap in r²SCAN is usually too narrow, so it needn't be nearer the real one than the gap without.", "r²SCAN can choose the wrong magnetic order, or give one to a crystal that really has none."], "structure": {"cell": {"a": 4.735, "c": 7.57}, "sites": [["Na", "1a", 0, 0, 0], ["Li", "2d", "1/3", "2/3", 0.1647], ["Gd", "1b", 0, 0, 0.5], ["Bi", "2d", "1/3", "2/3", 0.74]], "relaxed_in": "r²SCAN", "starting_structure": "a calculated one, made by putting other elements into a structure from the Materials Project or the Crystallography Open Database and relaxing it with the learned potential PET-OMat"}, "values": {"mean_charges_e": {"Na": 0.79, "Li": 0.86, "Gd": 1.59, "Bi": -2.05}, "mean_basin_volumes_Å3": {"Na": 9.7, "Li": 4.0, "Gd": 21.1, "Bi": 54.0}}, "ground_state": {"method": "r²SCAN", "program": "our DFT code", "energy_above_hull_meV_per_atom": 0, "magnetic_order": "antiferromagnetic"}, "run_times": {"this_property": ["Our DFT code, r²SCAN single point with Bader charges (12 atoms, 378 k-points, spin-polarised): 65 s on 16 vCPUs (Intel Xeon)."]}}